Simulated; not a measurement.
{"property": "binding energies and charge levels of a defect pair", "host": "diamond", "formula": "C", "space_group": "Fd-3m", "defect": "B on a site of C next to B on a site of C", "symbol": "B_C–B_C", "method": "The defects' values and the gaps are calculated by DFT, and not measured. The main ones are the hybrid HSE06's, with r²SCAN's beside them where those were obtained. The program is the DFT code, a plane-wave PAW code, at 420 eV, with one mean-value k-point in each supercell. In every functional the cell is held at r²SCAN's lattice, and the host's sites and the distances between them are r²SCAN's. At each charge r²SCAN relaxed many starts in the small cell (sites, bonds made or broken, spins and random moves), and the best of those in the main cell. HSE06 then relaxed the best few at the charges that might be stable, with further starts where a carrier might settle on one atom. In the main cell the lowest states' energies add r²SCAN's change from that k-point to a 2×2×2 mesh. Charged cells have Kumagai and Oba's correction (Phys. Rev. B 89, 195205), by our own code, with the static permittivity. Band edges are the perfect crystal's in the same functional, a hybrid's from a coarse mesh plus r²SCAN's change to a fine one, and they aren't shifted to the measured gap. As a check of the size, r²SCAN's lowest structures were relaxed again in the large cell. There is no spin–orbit coupling, dispersion term or vibrational energy. Each run's spin is collinear and fixed. Open shells with no net spin were tried only on dangling bonds in a covalent crystal, or where some moments had turned over by themselves. Holes on separate anions were mostly tried only with parallel spins, so their net spin is undecided.", "known_error": "Against 60 measured levels of pairs, most of them in Si and none a deep one in an oxide, this method's HSE06 missed by 0.09 eV on average and by at most 0.42, so close levels or spins may be in the wrong order, and 14 of the 60 came out metastable or at or beyond a band's edge. Against 18 measured binding energies HSE06 missed by 0.21 eV on average and by at most 0.74, nearly always binding too strongly. Other functionals' values weren't checked against measurements. Levels in wide-gap oxides and nitrides are probably less sure, since they move with the share of exact exchange. The large cell moved about 95% of r²SCAN's levels and bindings by 0.09 eV or less, though it tends to move a layered host's further. Searching 61 defects again, with three times the random moves, found a lower state in HSE06 for 5 of them, by 0.2 to 0.5 eV, and at 7 of 183 stable charges.", "definitions": "The two parts are nearest neighbours of their kinds of site, and an interstitial lies beside its partner or on an atom beside it. A binding energy is the separate parts' energy less the pair's, so it's positive where they attract. At a fixed charge the parts share it in the cheapest way that their counted states allow, which may leave a hole (h⁺) or an electron (e⁻) to the crystal. At a given Fermi level each has its own stable charge, and electrons come and go at that level. A neutral defect is the lowest of its neutral state and its charged ones with their carriers given to the crystal, at the band's edge or self-trapped. Each charge has the lowest sites, shape and spin that were found for it, so a level may join states on unlike sites. Levels are thermodynamic. Stable charges, structures and unlabelled values are HSE06's. A level at or just beyond an edge is of a localised state, and may lie inside the real gap, above all where HSE06's is too narrow. Another functional's values are for the same charges, from its own valence band, and may lie outside its own gap. They're left out where no such state was obtained in it, or its lowest isn't counted. A state isn't counted if a carrier has over 30% of its weight spread on the far half of the atoms, so shallow, hydrogen-like levels are missing, and such a donor or acceptor shows as charged across the gap. Nor is one in which the host breaks down at an extreme charge, by joining its anions with more holes than the parts bring or by further atoms leaving their sites, though most that have a milder charge's shape do count, as do most pairs with v_O at +2. Such states weren't searched in full. A state's energy is its cell's less the perfect cell's, with its electrons exchanged at the valence band's top and no reservoir for its atoms. Its nearest atoms are in Å from its middle. An atom's moment is the spin in its share of the cell, which can be a neighbour's dangling bond's. A small v is a vacancy.", "notes_with_values_in_HSE06_unless_they_name_another_method": ["Some of these results are doubtful; see the notes after them."], "band_gap_eV": {"HSE06": 5.3, "r2SCAN": 4.36}, "binding_energies": {"at_fixed_charge": [{"reaction": "B_C(-1) + B_C(-1) + 2 h⁺ → B_C–B_C(0)", "binding_eV": {"HSE06": 1.8}}, {"reaction": "B_C(-1) + B_C(-1) + h⁺ → B_C–B_C(-1)", "binding_eV": {"HSE06": 0.45}}, {"reaction": "B_C(-1) + B_C(-1) → B_C–B_C(-2)", "binding_eV": {"HSE06": -2.28, "r2SCAN": -2.27, "r2SCAN_in_the_large_cell": -2.28}}], "by_fermi_level_in_HSE06": [{"fermi_level": "the valence band's top", "reaction": "B_C(-1) + B_C(-1) → B_C–B_C(0) + 2 e⁻", "binding_eV": {"HSE06": 1.8}}, {"fermi_level": "mid-gap", "reaction": "B_C(-1) + B_C(-1) → B_C–B_C(-1) + e⁻", "binding_eV": {"HSE06": -2.2}}, {"fermi_level": "the conduction band's bottom", "reaction": "B_C(-1) + B_C(-1) → B_C–B_C(-2)", "binding_eV": {"HSE06": -2.28}}], "between_neutral_defects_in_HSE06": {"binding_eV": {"HSE06": 1.8}, "with_their_carriers_in_the_crystal": ["B_C(-1)"]}, "further_apart_in_r2SCAN": {"charge": -2, "about": "Some pairings beyond nearest neighbours, on the nearest pair's kinds of site, each relaxed once at its spin, with no search. A negative energy means that it's bound more strongly.", "pairings": [{"sites_apart_Å": 2.52, "energy_above_the_nearest_pair_eV": {"r2SCAN": -1.33}}, {"sites_apart_Å": 2.95, "energy_above_the_nearest_pair_eV": {"r2SCAN": -1.51}}, {"sites_apart_Å": 3.56, "energy_above_the_nearest_pair_eV": {"r2SCAN": -1.62}}]}}, "stable_charges_in_HSE06": [0, -1, -2], "charge_transition_levels": [{"transition": "(0/-1)", "above_valence_band_eV": {"HSE06": 1.35, "r2SCAN": 0.88, "r2SCAN_in_the_large_cell": 0.9}, "below_conduction_band_in_HSE06_eV": 3.96}, {"transition": "(-1/-2)", "above_valence_band_eV": {"HSE06": 2.73, "r2SCAN": 2.27, "r2SCAN_in_the_large_cell": 2.29}, "below_conduction_band_in_HSE06_eV": 2.57}], "parts_alone": {"B_C": {"stable_charges_in_HSE06": [-1], "charge_transition_levels": []}}, "states": [{"method": "HSE06, with r²SCAN's change to the finer mesh in its energy", "charge": 0, "stable_for_fermi_levels_eV": [0.0, 1.35], "net_spin_μB": 0, "structure": "One B lies on a 4-fold site of C, with 3 C at 1.53 Å. One B lies on a 4-fold site of C, with 3 C at 1.53 Å. Those two atoms are 2.04 Å apart.", "energy_eV": {"HSE06": 192.035}, "of_which_Kumagai_Oba_correction_eV": 0, "nearest_atoms": ["B 0.59 0.59 0.59", "B -0.59 -0.59 -0.59", "C 0.50 -1.35 -1.35", "C -0.50 1.35 1.35", "C -1.35 -1.35 0.50", "C 1.35 1.35 -0.50", "C 1.35 -0.50 1.35", "C -1.35 0.50 -1.35"]}, {"method": "HSE06, with r²SCAN's change to the finer mesh in its energy", "charge": -1, "stable_for_fermi_levels_eV": [1.35, 2.73], "net_spin_μB": 1, "structure": "One B lies on a 4-fold site of C, with 3 C at 1.56 Å and 1 B at 1.77 Å. One B lies on a 4-fold site of C, with 3 C at 1.56 Å and 1 B at 1.77 Å. Those two atoms are 1.77 Å apart. Its largest moments, in μB, are 0.31 on B and 0.31 on B.", "energy_eV": {"HSE06": 193.384}, "of_which_Kumagai_Oba_correction_eV": 0.328, "nearest_atoms": ["B 0.51 0.51 0.51", "B -0.51 -0.51 -0.51", "C -0.48 1.36 1.36", "C 0.48 -1.36 -1.36", "C 1.36 1.36 -0.48", "C -1.36 -1.36 0.48", "C -1.36 0.48 -1.36", "C 1.36 -0.48 1.36"]}, {"method": "HSE06, with r²SCAN's change to the finer mesh in its energy", "charge": -2, "stable_for_fermi_levels_eV": [2.73, 5.3], "net_spin_μB": 0, "structure": "One B lies on a 4-fold site of C, with 3 C at 1.57 Å and 1 B at 1.62 Å. One B lies on a 4-fold site of C, with 3 C at 1.57 Å and 1 B at 1.62 Å. Those two atoms are 1.62 Å apart.", "energy_eV": {"HSE06": 196.115}, "of_which_Kumagai_Oba_correction_eV": 1.281, "nearest_atoms": ["B 0.47 -0.47 -0.47", "B -0.47 0.47 0.47", "C -1.36 -0.46 1.36", "C 1.36 -1.36 0.46", "C 0.46 1.36 1.36", "C -1.36 1.36 -0.46", "C 1.36 0.46 -1.36", "C -0.46 -1.36 -1.37"]}], "search": {"charges_tried": [-4, -3, -2, -1, 0, 1, 2], "r2SCAN_relaxations_in_the_small_cell": 212, "r2SCAN_relaxations_in_the_main_cell": 18, "HSE06_relaxations": 7}, "host_crystal": {"lattice": "relaxed in r²SCAN", "primitive_cell_Å": ["0.0000 1.7800 -1.7800", "-1.7800 -1.7800 0.0000", "0.0000 1.7800 1.7800"], "atoms_Å": ["C -1.3350 0.4450 -1.3350", "C -0.4450 1.3350 1.3350"], "static_permittivity_in_r2SCAN_xx_yy_zz": [5.8, 5.8, 5.8], "supercells": {"small": {"atoms": 96, "nearest_image_Å": 8.7}, "main": {"atoms": 216, "nearest_image_Å": 10.7, "matrix": [[-3, 0, 3], [-3, 0, -3], [-3, -6, -3]], "k_point": [0.23, -0.23, -0.25]}, "large": {"atoms": 512, "nearest_image_Å": 14.2}}}, "notes_on_the_results": {"notes_with_values_in_HSE06_unless_they_name_another_method": ["B_C(0) has a state whose carrier is too diffuse for this cell (32% of it is on the far half of the atoms), which isn't counted. As the cell gives it, it would be stable by up to 0.30 eV, so a level near that band may be missing."]}, "run_times": ["search of many r²SCAN relaxations, four at a time, in the small cell, 9 runs (96 atoms): 151 to 814 s each on 16 vCPUs (AMD EPYC).", "r²SCAN relaxation, in the main cell, 22 runs: 25 to 97 s each on 8 vCPUs (AMD EPYC, Intel Xeon).", "HSE06 band edges, in the primitive cell (2 atoms): 8 s on 32 vCPUs (AMD EPYC).", "r²SCAN band edges, in the primitive cell, 2 runs (2 atoms): 6 to 27 s each on 32 vCPUs (AMD EPYC).", "HSE06 relaxation, in the main cell, 8 runs: 4 to 9 s each on one H100.", "r²SCAN single point, in the main cell on 2×2×2 k-points, 10 runs: 35 to 113 s each on 16 vCPUs (AMD EPYC).", "r²SCAN single point, in the main cell, 3 runs: 20 to 59 s each on 8 vCPUs (AMD EPYC).", "r²SCAN relaxation, in the large cell: 44 s on 32 vCPUs (AMD EPYC).", "r²SCAN relaxation, in the large cell, 3 runs: 5 to 7 s each on one H100."]}